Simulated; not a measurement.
{"material": "amorphous Nb₁₅Ta₅Te₈₀ oxide", "family": "optical oxide films and glasses", "design": {"base": "Te", "second": "Nb", "second_percent": 15, "third": "Ta", "third_percent": 5, "fourth": null, "fourth_percent": 0}, "nominal_atomic_percent": {"Nb": 4.84, "O": 67.74, "Ta": 1.61, "Te": 25.81}, "method": "One cell of this glass, which learned potentials quenched from the melt and DFT then relaxed. One cell's values scatter about the glass's. Springs kept the hot anions from pairing. So fast a quench leaves more disorder than a real glass has, and the composition may really crystallise or unmix. VASP then calculated the cells in r²SCAN+rVV10 at one k-point, without spin. A cell counts as relaxed if no force is over 0.15 eV/Å. A learned potential proposes how the ions follow a strain or a field, and directions in which it slides are pinned. That can leave one cell's modulus a fifth too high. The moduli are Voigt's averages, an upper bound. Neighbours are counted within 1.32 times the cation's usual distance to its three nearest anions, and their means are over the cations. The mean bond length averages each kind of bond's median. The formation energy is from the elements' crystals and molecules, whose runs had their own cutoff and k-meshes, with no correction. The electrons' responses are plain r²SCAN's. The spectrum is of independent electrons on a finer mesh, with the empty bands raised by HSE06's shift. Tauc's line is fitted where α is 30,000 to 200,000 per cm, and no gap is given where it ends well below the cells' lowest transitions. The index is at 633 nm, from ε∞ in a finite field, with that spectrum's dispersion.", "check_against_measurements": {"summary": "Against measurements on dense films and bulk glasses of oxides and oxynitrides, this method's mean error, and its root-mean-square error in a change, were: density 1% low and 5% (45 cases); Young's modulus 18% low and 21% (29 cases); index 1% high and 3% (34 cases); dielectric constant κ 3% low and 37% (76 cases); Tauc gap 13% low and 23% (31 cases, and 1 with no value). Over amorphous materials of all sorts, they were 1% high and 2% for 50 bond lengths, and 1% high and 13% for 53 coordination numbers. No formation energy or thermal conductivity was compared.", "properties": {"density": {"bar": "met", "least_change_taken_as_resolved": "12%"}, "Young's modulus": {"bar": "missed, with an error in a change of 21% (23% among films), against a bar of 11% and 64% for predicting no change", "least_change_taken_as_resolved": "26%"}, "refractive index": {"bar": "missed, with an error in a change of 4.1% among films, against a bar of 3.5% and 19% for predicting no change", "least_change_taken_as_resolved": "7%"}, "dielectric constant κ": {"bar": "missed, with an error in a change of 37% (45% among films), against a bar of 15% and 90% for predicting no change", "least_change_taken_as_resolved": "57%"}, "Tauc gap": {"bar": "missed, with an error in a change of 23%, against a bar of 9% and 39% for predicting no change", "least_change_taken_as_resolved": "26%"}, "mean bond length": {"bar": "missed, with an error in a change of 2.7% among films, against a bar of 2% and 22% for predicting no change", "least_change_taken_as_resolved": "4%"}, "mean coordination number": {"bar": "missed, with an error in a change of 13% (15% among films), against a bar of 10% and 69% for predicting no change", "least_change_taken_as_resolved": "17%"}}}, "atoms_in_the_cell": {"Nb": 5, "O": 67, "Ta": 1, "Te": 26}, "density_g_per_cm3": 5.577, "youngs_modulus_gpa": 64.275, "mean_coordination": 4.5, "mean_bond_length_angstrom": 1.977, "formation_energy_ev_per_atom": -1.49, "bulk_modulus_gpa": 36.416, "shear_modulus_gpa": 26.652, "failures": [], "structure_from_the_learned_potential": {"cubic_cell_side_angstrom": 11.339, "positions_angstrom": {"Nb": [[1.313, 3.271, 3.537], [1.904, 10.374, 5.945], [6.658, 6.493, 10.91], [3.518, 8.343, 10.977], [9.606, 4.744, 2.161]], "O": [[4.395, 9.146, 9.6], [8.992, 1.584, 8.7], [1.38, 0.457, 7.361], [3.354, 9.737, 7.185], [0.599, 0.347, 0.391], [5.431, 6.342, 9.363], [4.272, 2.929, 0.611], [2.483, 7.209, 9.605], [0.818, 2.348, 5.298], [3.268, 2.043, 9.327], [9.537, 0.198, 10.867], [5.963, 4.974, 7.119], [3.857, 9.444, 1.217], [2.857, 4.569, 10.526], [0.618, 9.057, 2.197], [8.765, 5.748, 0.243], [2.246, 7.012, 1.081], [8.121, 3.5, 2.355], [6.16, 9.194, 7.673], [8.178, 3.026, 10.778], [9.824, 6.492, 8.804], [8.381, 6.071, 2.994], [2.931, 2.077, 3.322], [9.705, 9.561, 8.793], [0.8, 10.743, 4.454], [9.199, 2.89, 5.824], [5.922, 1.536, 2.742], [7.678, 5.255, 9.349], [0.561, 9.366, 6.742], [7.171, 7.803, 0.998], [9.432, 8.509, 2.266], [3.872, 6.22, 3.31], [10.659, 3.958, 3.444], [7.7, 7.879, 9.803], [8.607, 5.111, 6.704], [7.378, 10.573, 9.907], [6.268, 4.993, 0.499], [0.459, 7.681, 4.365], [0.371, 5.85, 10.73], [1.785, 9.412, 11.183], [4.95, 7.857, 5.658], [1.345, 4.955, 4.726], [3.867, 3.802, 5.035], [0.517, 1.932, 2.519], [3.366, 5.132, 7.929], [5.366, 4.152, 2.774], [7.418, 0.858, 0.832], [4.913, 2.519, 7.402], [2.898, 9.307, 4.646], [0.693, 6.549, 6.883], [5.605, 10.45, 5.28], [6.727, 3.612, 4.973], [10.102, 0.291, 6.623], [6.869, 10.052, 2.674], [7.944, 0.463, 4.978], [3.26, 0.462, 0.172], [4.813, 7.149, 0.306], [6.043, 1.541, 9.76], [11.036, 6.176, 2.066], [3.049, 0.804, 5.723], [10.357, 3.822, 0.655], [0.158, 2.533, 8.032], [2.01, 4.373, 2.15], [9.62, 7.832, 6.694], [10.092, 11.079, 2.584], [6.638, 0.56, 7.331], [4.284, 11.098, 3.273]], "Ta": [[7.88, 1.155, 10.305]], "Te": [[5.837, 11.216, 1.661], [1.772, 5.474, 9.286], [1.844, 2.272, 6.881], [8.768, 9.408, 10.438], [2.17, 10.623, 1.309], [3.511, 5.474, 1.601], [9.43, 4.481, 10.319], [11.066, 7.994, 7.947], [10.461, 1.076, 1.31], [0.33, 7.306, 0.731], [9.637, 1.275, 5.001], [4.485, 8.295, 7.637], [7.749, 7.878, 2.779], [4.685, 9.074, 4.159], [11.243, 6.077, 5.179], [8.153, 6.63, 7.875], [7.474, 3.52, 6.696], [4.968, 4.525, 8.709], [4.393, 1.486, 4.353], [6.45, 3.153, 1.467], [7.176, 10.385, 6.391], [10.711, 0.776, 8.402], [2.728, 2.333, 11.149], [5.189, 4.991, 4.556], [4.845, 0.951, 8.409], [10.807, 9.406, 3.649]]}}, "structure_relaxed_by_dft": {"cubic_cell_side_angstrom": 11.445, "positions_angstrom": {"Nb": [[1.32, 3.317, 3.56], [1.909, 10.425, 5.995], [6.714, 6.558, 11.046], [3.556, 8.425, 11.073], [9.675, 4.805, 2.171]], "O": [[4.414, 9.219, 9.668], [9.133, 1.617, 8.81], [1.37, 0.44, 7.353], [3.348, 9.792, 7.246], [0.658, 0.391, 0.408], [5.474, 6.373, 9.487], [4.318, 2.959, 0.652], [2.527, 7.262, 9.75], [0.868, 2.399, 5.335], [3.39, 2.022, 9.484], [9.657, 0.218, 10.989], [6.001, 5.004, 7.242], [3.882, 9.533, 1.219], [2.869, 4.613, 10.649], [0.647, 9.087, 2.22], [8.84, 5.787, 0.253], [2.274, 7.074, 1.12], [8.157, 3.591, 2.377], [6.171, 9.327, 7.731], [8.262, 3.063, 10.862], [9.89, 6.571, 8.879], [8.471, 6.173, 2.991], [2.953, 2.106, 3.342], [9.772, 9.607, 8.857], [0.802, 10.753, 4.486], [9.177, 2.899, 5.837], [5.986, 1.549, 2.757], [7.741, 5.338, 9.48], [0.556, 9.434, 6.808], [7.228, 7.861, 1.03], [9.525, 8.598, 2.227], [3.909, 6.265, 3.325], [10.759, 3.993, 3.418], [7.752, 7.959, 9.916], [8.637, 5.137, 6.824], [7.501, 10.687, 9.992], [6.33, 5.066, 0.553], [0.438, 7.752, 4.404], [0.414, 5.915, 10.873], [1.829, 9.513, 11.292], [4.992, 7.979, 5.716], [1.291, 5.019, 4.73], [3.852, 3.857, 5.08], [0.537, 1.981, 2.546], [3.395, 5.182, 8.068], [5.404, 4.168, 2.836], [7.489, 0.887, 0.83], [4.962, 2.517, 7.49], [2.946, 9.404, 4.673], [0.628, 6.595, 6.89], [5.658, 10.552, 5.31], [6.736, 3.679, 5.063], [10.158, 0.341, 6.681], [6.976, 10.187, 2.662], [8.037, 0.409, 5.013], [3.32, 0.472, 0.247], [4.874, 7.245, 0.291], [6.189, 1.547, 9.809], [11.122, 6.241, 2.074], [3.05, 0.766, 5.715], [10.411, 3.878, 0.653], [0.195, 2.506, 8.04], [2.051, 4.427, 2.18], [9.681, 7.879, 6.747], [10.287, 11.165, 2.583], [6.707, 0.551, 7.366], [4.327, 11.204, 3.296]], "Ta": [[8.015, 1.166, 10.421]], "Te": [[5.951, 11.355, 1.667], [1.795, 5.541, 9.432], [1.889, 2.236, 6.9], [8.85, 9.47, 10.495], [2.221, 10.698, 1.316], [3.517, 5.542, 1.624], [9.494, 4.517, 10.436], [11.135, 8.041, 7.966], [10.609, 1.07, 1.315], [0.351, 7.366, 0.763], [9.676, 1.292, 5.051], [4.524, 8.398, 7.711], [7.867, 7.977, 2.778], [4.731, 9.166, 4.217], [11.306, 6.149, 5.182], [8.218, 6.673, 7.982], [7.49, 3.561, 6.773], [5.002, 4.59, 8.827], [4.386, 1.44, 4.348], [6.479, 3.223, 1.517], [7.212, 10.475, 6.439], [10.816, 0.793, 8.435], [2.802, 2.324, 11.279], [5.178, 5.017, 4.608], [4.945, 0.969, 8.509], [10.93, 9.475, 3.639]]}}, "run_times": ["melt and quench on the learned potential PET-MAD-S 1.6 (with VASP's single points, to correct its pressure), 6 runs (96 to 103 atoms): 7,324 to 8,912 s each on 4 vCPUs (AMD EPYC).", "r²SCAN+rVV10 relaxation in VASP, 6 runs (96 to 103 atoms): 653 to 2,138 s each on 16 vCPUs (AMD EPYC, Intel Xeon).", "r²SCAN response to a field in VASP, 4 runs (96 to 103 atoms): 1,639 to 4,560 s each on 16 vCPUs (AMD EPYC, Intel Xeon).", "r²SCAN+rVV10 force constants in VASP, 4 runs (96 to 103 atoms): 557 to 1,108 s each on 16 vCPUs (AMD EPYC).", "r²SCAN+rVV10 elastic constants in VASP, 6 runs (96 to 103 atoms): 880 to 1,787 s each on 16 vCPUs (AMD EPYC).", "HSE06 levels in VASP, 4 runs (96 to 103 atoms): 172 to 364 s each on 16 vCPUs (AMD EPYC, Intel Xeon).", "r²SCAN optical spectrum in VASP, 4 runs (96 to 103 atoms): 481 to 1,072 s each on 16 vCPUs (AMD EPYC, Intel Xeon)."]}